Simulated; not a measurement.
{"film": "Pt", "face": "Pt(111)", "precursor": "Pt(CH3)3Cp", "co_reactants": ["H2O2"], "abbreviations": {"CpH": "cyclopentadiene, C5H6", "Cp": "cyclopentadienyl, C5H5"}, "about": "A calculated cycle of thermal atomic layer deposition (ALD), in growth on one face of the film itself, so it says nothing of nucleation on another material. Its values are calculated, and use a measurement only where they say so. The precursor and the process may never have been tried, and volatility wasn't calculated. * marks an adsorbed species, (g) a gas and (s) a solid. Formulas show which atoms are joined, and no multiple bonds.", "caveat": "In rev-vdW-DF2's tests of this slab with Cl, CO and an adatom, a finer k-mesh than the energies' moved an energy of adsorption by up to 0.02 eV (1.5%), a wider cell (where the site was the same) by 0.03 eV (1.7%), and more held layers by 0.04 eV (2.7%), where the percentages are of those energies' mean size.", "series": ["Thermal ALD on Pt(111) with H2O2, in which the metal's precursor changes", "Thermal ALD on Pt(111) from Pt(CH3)3Cp, in which the co-reactant changes", "Thermal ALD from Pt(CH3)3Cp and H2O2, in which the film or its face changes"], "conditions": "Pt(CH3)3Cp at 10 Pa for 2 s, then H2O2 at 100 Pa for 10 s, each followed by 5 s in vacuum.", "method": {"slab": "The slab was cut from the crystal at rev-vdW-DF2's lattice (a = 3.954 Å), and is 6.8 Å thick, with its lowest 50% of atoms held.", "dft": "Plane-wave PAW DFT in our DFT code. Each adsorbed fragment and each step was calculated alone on a slab about 11 to 14 Å wide. Learned potentials proposed poses and paths, and rev-vdW-DF2 gave the structures and the adsorbates' harmonic vibrations. r²SCAN+rVV10, optB88-vdW and RPBE are single points on those. optB88-vdW is close kin to rev-vdW-DF2, so their agreement shows little. RPBE has no dispersion, and can leave a molecule unbound on those structures, which acts as a false barrier to its landing, so its kinetics means little for bulky precursors.", "network": "The steps were listed by rule: the loss of each ligand, the scissions of small fragments, chosen transfers of H and of ligands, and the ways to volatile products. A step outside that list may be faster. A metal complex or silane that any of our cycles doses is taken only in the pose in which it lands, even where a step makes it on the face. Some have a form that is lower by 0.2 to about 2 eV, so such a step can be far too slow. A larger ligand breaks down only by the one or two routes that a rough search with the learned potential PET-MAD found easiest, and takes H in one order. That choice matters: for one Ru precursor, adding other cycles' carbon fragments cut the growth 7 to 600 times, and the precursor's own deposition thousands of times.", "rates": "Harmonic transition-state theory, on the adsorbates' own modes less a saddle's lowest, with those under 50 cm⁻¹ raised to that, and ideal gases with their full entropy. There's no tunnelling, and equivalent paths count once. Diffusion and a molecule's landing in its adsorbed state are assumed to have no barrier. An atom joins or leaves a solid, with no barrier, as a bare adatom. On a flat face a lone one usually lies well above the solid, so the last ligand may leave more easily at a real step or island. A metal atom can also do so with one of the face's O, as at a kink, and in a further run with one halogen. Either can give etching, which may or may not be real. Where DFT's layers of a compound film's own elements, or of Al or Zn, gather into islands, atoms also pass straight between those and the solids, which can speed etching as well as growth, though a step's values are a lone adatom's. Other atoms first have to leave theirs.", "simulation": "Our own mean-field rate equations, with 15 sites a nm² and nothing fitted to measurements, ran from the clean face for up to 100 cycles. Residues can go on building up for thousands, so even a growth that isn't marked as still changing may later fall, or stop. By-products never return, one with a metal, Si or B but no C or H leaves no faster than its vapour pressure in that functional allows (where it isn't also a reactant, and the calculated solids and 100 Pa of O2 can make it up; RPBE's is often many powers of ten above the others', and can give false etching), and the face keeps its structure. In a cycle, residues stay on top and block the face, and a solid that their chemical potentials favour is only noted. The precursor was also run by itself, on the steps that all its cycles on this face share, and once more with its metal's carbides, nitrides, oxides and phosphides free to grow and one atomic layer of the film within reach. Any carbon of its own can also become graphite, with no barrier, in a third such run, and in no other. In those three its own O, and its N except on a nitride, are crowded as its other fragments are. No other solid has a surface of its own, so the model can miss the growth of an oxide that ends a real window. The cycles ended sooner only where they repeated exactly, or were very slow to integrate. Any others are marked as still changing if their deposit varied by over 5% plus 0.005 atoms a nm² in the last 30, unless they swing. A swing's mean can depend on the time steps. Bare foreign adatoms that are under 1e-20 a site name no solid, unless the face also holds islands of them, or bare carbon chains.", "crowding": "A fragment's binding weakens as in DFT's layers of it, or of one with the same two or more atoms other than H, and steeply beyond the densest, which a small cell can make too sharp for a large ligand. Any other, and NH3, is raised by the layer's spreading pressure times its van der Waals footprint, and if it's volatile by at most its binding. Any attraction in DFT's layers is left out, unless single atoms gather into islands. A gas with a calculated vapour pressure counts as volatile above 1e-4 Pa, a sharp switch that can itself start or stop the growth. Only this cycle's own layers lend their curves, so another cycle on this face may crowd the same fragment differently. A molecule that may lie on top of the layer takes almost no room, so one that evaporates slowly can pile up past a layer. A metal complex's saddle is raised as its reactants are, and any other by the mean of its two sides. There are no hydrogen bonds between unlike species, so NH3 and H2O are hindered too much. In 5678 of our rev-vdW-DF2 calculations of a fragment or a saddle in a layer of another, made after this rule was chosen, the mean rise was 0.52 eV, and 0.80 eV by this rule, whose mean error was 0.50 eV (77% of the rises' mean size). 40% of those layers were of O, CO, Cl or F, and 75% on pure metals. A full layer can jam, since a step's products need their whole size in it, which can give a false lack of growth. Growth can be very sensitive to those sizes: making one residue 7% smaller cut one cycle's a hundredfold, and giving fragments that differ only in H their own sizes, in place of one, moved some onsets by over 200 K, in several functionals alike. The model also assumes that H crowds only H, that bare metal atoms crowd only each other, that a co-reactant's own O, N, halogen, Si, B, Al or Zn species crowd only each other (but for O beside a halide or oxide precursor), and that all the rest crowd each other. In DFT's layers those groups do crowd each other. The assumption stands in for a real layer's defects and for reactions on top of it, so the groups' amounts can add up to more than a real face holds. One further run has a single group. Where a layer was calculated in two cells, and its lone fragment binds more strongly in the wider one than in the narrower, that gain is left out, as is any smaller repulsion."}, "checks_against_measurements": ["This model missed our pass mark against published processes (70% of each outcome right, and temperatures within 50 K, better than guessing their median and 75% in order). So did an earlier version, whose cases guided its changes. It ran at its own doses, on flat faces, and is fitted to no case, but wasn't built blind to any. Growth counted, self-limited or not, at any temperature that the paper tried, unless one foreign solid stayed favoured. The figures are rev-vdW-DF2's. Its new cases are too few for a pass. Of 6 processes that grew the metal, it grew it in 3, but all of those are just old cases with one more dose. In 6 that grew an oxide or a nitride, it grew no metal, but nothing else either. For 7 precursors, its temperatures of decomposition were a mean 219 K from the published ones (42% of the absolute temperature; +162 K with its sign), or 120 K (23%; +40 K) if their carbon can become graphite, against 85 K for guessing their median. Many of the published ones are only upper bounds, and one is disputed. On the old cases, which are no test of the changes, it grew the metal in 19 of the 24 that did (RPBE in 4, and rev-vdW-DF2 in 2 if every adsorbate crowds every other), and wrongly in 3 of the 11 that didn't. It was off by 78 K (16%; +58 K) in 18 lowest reported temperatures of growth, against 47 K for guessing, and by 267 K (50%; +255 K) in 8 of decomposition, or 126 K (24%; +37 K) with graphite, against 86 K. Temperatures outside 50 to 650 °C count as those ends, and without graphite 9 of the 15 precursors didn't decompose below 650 °C. Most of the processes that grew the metal burn the ligands of Ru, Rh or Ir, and none confirms the model's growth from a chloride, or of a silicide or an aluminide.", "The model also missed our pass mark on published processes for Co, Cu, Ni, Pt, W and four nitrides, with no silicide or aluminide among them. They were listed beforehand, but the model was then changed after runs on closely related cycles, and a few weren't calculated. In rev-vdW-DF2 it grew the metal in 13 of 15 that did (7 if every adsorbate crowds every other, and 4 in RPBE), though two of those were only a Cu precursor's own decomposition. The count stayed at 13 until more of nitrogen's steps were added, which made it 14, but that came after these results had been seen, so the gain is no test. It grew the metal in just 2 of 12 more that had been set aside as poorer tests. It grew a conducting nitride in 2 of 10 that did, and only from 450 °C. Of 28 that gave an oxide, another nitride or nothing, it wrongly grew the conductor in 11 (4 with that crowding), and nothing in 14. With O₂ or O₃ as the only co-reactant, all 12 processes of Co, Cu, Ni and W really gave oxides, but it gave the metal in 7. It was off by a mean 122 K (23% of the absolute temperature; +89 K with its sign) in 11 lowest reported temperatures of growth, most of all on the nitrides, against 79 K for guessing their median. In 11 temperatures of decomposition, many only bounds and none on Cu or Ni, it was off by 264 K (51%; +264 K), or 135 K (26%; +84 K) with graphite, against 66 K. Those figures count as 650 °C the 2 that didn't grow below that, and the 7 that didn't decompose (1 with graphite).", "Against the tabulated enthalpies of 26 whole reactions of 12 precursors (halides, carbonyls and RuO₄), for each molecule of precursor, the mean absolute error was 1.57 eV (47% of the mean size) in rev-vdW-DF2, 1.59 (47%) in r²SCAN+rVV10, 1.94 (57%) in optB88-vdW and 1.76 (52%) in RPBE. Every one was too far uphill in every method, so the methods' spread doesn't show this error. VASP repeated three of them in all but RPBE, and was a further 0.05 to 0.36 eV uphill (2% to 13% of the error). In rev-vdW-DF2, 93 differences between them of over 0.3 eV (5.1 on average) were 15% off, and 95% had the right sign. So rev-vdW-DF2 missed our pass mark (0.5 eV and 15%). For 3 that burn two precursors' ligands, the mean absolute error was 5.53 eV (8.9% of the mean size) in rev-vdW-DF2, 4.46 (7.1%) in r²SCAN+rVV10, 5.67 (9.1%) in optB88-vdW and 4.88 (7.8%) in RPBE. So rev-vdW-DF2 missed our pass mark (the same).", "Against 15 barriers of small molecules on Ru, Rh, Ir and NiAl, derived from measurements (three are those of functionals that match molecular beams, one of them RPBE), the mean absolute error was 0.41 eV (46% of the mean size) in rev-vdW-DF2, 0.50 (55%) in r²SCAN+rVV10, 0.35 (39%) in optB88-vdW and 0.16 (18%) in RPBE. On average rev-vdW-DF2 put the 7 from the gas 0.56 eV (77%) too low, the 5 splittings on the surface 0.29 eV (31%) too low and the 3 recombinations 0.28 eV (22%) too high. In rev-vdW-DF2, 29 differences between them of over 0.2 eV (0.87 on average) were 58% off, and 86% had the right sign. So rev-vdW-DF2 missed our pass mark (0.2 eV and 25%, with differences under 50% off and 85% right in sign). RPBE met it. Trends between faces are barely tested. No measured case had a halogen, a precursor or a large ligand, or was on Mo or a silicide.", "Against 9 binding energies of H, O and small molecules on Ru, Rh and Ir, derived from measurements, the mean absolute error was 0.33 eV (29% of the mean size) in rev-vdW-DF2, 0.49 (43%) in r²SCAN+rVV10, 0.33 (29%) in optB88-vdW and 0.29 (25%) in RPBE. In rev-vdW-DF2, all of them were too strong. RPBE's error is mostly that of NH₃ and two alkanes, which it binds too weakly or not at all. In rev-vdW-DF2, 7 differences between them of over 0.2 eV (0.61 on average) were 25% off, and 100% had the right sign. So rev-vdW-DF2 missed our pass mark (0.2 eV and 25%, with differences under 50% off and 85% right in sign). Trends between faces are barely tested. No measured case had a halogen, a precursor or a large ligand, or was on Mo or a compound."], "this_network": {"fragments": 94, "steps": {"with a saddle": 164, "with no saddle on their lowest proposed path": 5, "with an estimated top": 5, "left out for want of a value": 1}, "layers": 12, "left_out": ["CH3OH* → CH3* + OH*"]}, "how_steps_are_given": "Each functional's list is the reaction energy and the barrier (electronic, in eV), and log10 of the rate constant per second at 200, 300 and 400 °C. All are for the bare face, and count from reactants that lie apart, so crowding changes them. A rate is the constant times each reactant's coverage, and a landing's is for one site at its dose's pressure. The bonds and the prefactor are rev-vdW-DF2's, and the prefactor goes with the electronic barrier at 300 °C. The lists of fastest steps rank only scissions, chosen transfers and desorption, and not additions or most other reverse steps, which may be faster.", "cycle": {"simulation": "rev-vdW-DF2's at 275 °C", "outcome": "self-limited growth", "its last cycle's balance for each Pt atom, to two figures, without traces but with side reactions, which an endless supply of gas can make huge": "Pt(CH3)3Cp(g) + 78 H2O2(g) → Pt(s) + 0.14 CpH(g) + 6.9 CO2(g) + 0.1 CO(g) + 3.3 H2(g) + 31 O2(g) + 0.32 CH4(g) + 81 H2O(g)", "route": "One closed route along that cycle's net flows, for one unit of Pt. Others run beside it, so its net reaction needn't be the balance.", "net": {"reaction": "Pt(CH3)3Cp(g) + 23 H2O2(g) → Pt(s) + 8 CO2(g) + 30 H2O(g)", "electronic energy, and free energy at 200, 300 and 400 °C with each gas at 1 bar, in eV": {"rev-vdW-DF2": [-72.61, -81.81, -83.64, -85.42], "r²SCAN+rVV10": [-75.17, -84.37, -86.2, -87.98], "optB88-vdW": [-72.42, -81.62, -83.45, -85.23], "RPBE": [-74.24, -83.45, -85.28, -87.05]}, "agreement": "The functionals agree on the sign at 300 °C, where they differ by up to 2.75 eV, or 3% of its mean size.", "by_other_methods": {"about": "Enthalpy at 298 K, partly from measurement. The gases and the solid's free atoms are in each method, in Gaussians, with rev-vdW-DF2's vibrations. The atoms condense by their elements' measured enthalpies of sublimation (CRC Handbook, 2000), and a compound forms from its elements in rev-vdW-DF2. It has no spin–orbit coupling, whose lowering of a heavy atom would put deposition further downhill. No rate or simulation uses it. Against the tabulated enthalpies of 12 reductions of gaseous halides and oxides by H₂, the mean absolute error was 0.46 eV (20% of the mean size) in ωB97M-V, 0.55 (23%) in ωB97M(2) and 0.35 (15%) in CCSD(T). So ωB97M-V missed our pass mark (0.5 eV and 15%). On the 26 reactions by which the slabs' methods were checked, the mean absolute error was 0.72 eV (21% of the mean size) in ωB97M-V, 0.85 (25%) in ωB97M(2) and 0.32 (9.4%) in CCSD(T). On the 3 that burn ligands, the mean absolute error was 1.68 eV (2.7% of the mean size) in ωB97M-V, 1.68 (2.7%) in ωB97M(2) and 0.32 (2.1%) in CCSD(T) (on the 1 that gave a value). No scored case had Rh or Ir.", "enthalpy_at_25_°C_eV": {"CCSD(T)": -78.1, "ωB97M-V": -77.11, "ωB97M(2)": -77.78}}}, "doses": [{"dose": "Pt(CH3)3Cp", "sum": "Pt(CH3)3Cp(g) + 29/4 O* → Pt(s) + 7/4 CCHCHC* + CO2(g) + 21/4 H2O(g)", "steps": [{"step": "Pt(CH3)3Cp(g) → Pt(CH3)3(Cp)*", "rev-vdW-DF2": [-1.28, 0.0, 3.7, 3.6, 3.6], "r²SCAN+rVV10": [-1.66, 0.0, 3.7, 3.6, 3.6], "optB88-vdW": [-1.28, 0.0, 3.7, 3.6, 3.6], "RPBE": [0.25, 0.25, -4.5, -3.9, -3.4]}, {"step": "Pt(CH3)3(Cp)* → Pt(CH3)3* + (Cp)*", "note": "Its top isn't a converged saddle, but is held where a learned potential's was.", "rev-vdW-DF2": [-2.43, 0.56, 7.5, 8.5, 9.1], "r²SCAN+rVV10": [-2.7, 0.49, 8.2, 9.1, 9.6], "optB88-vdW": [-2.38, 0.6, 7.0, 8.1, 8.8], "RPBE": [-1.78, 0.92, 3.7, 5.3, 6.4], "log10_prefactor": 13.4}, {"step": "(Cp)* + O* → cyclo[CH(O)CHCHCHCH]*", "rev-vdW-DF2": [0.2, 1.27, -0.3, 2.1, 3.7], "r²SCAN+rVV10": [0.33, 1.39, -1.7, 1.0, 2.8], "optB88-vdW": [0.17, 1.24, 0.0, 2.3, 3.9], "RPBE": [0.06, 1.3, -0.7, 1.8, 3.5], "bonds_at_the_saddle": "O–C 1.92 Å", "log10_prefactor": 13.2}, {"step": "cyclo[CH(O)CHCHCHCH]* → CHCHCHCHCHO*", "rev-vdW-DF2": [-0.12, 0.86, 5.0, 6.6, 7.6], "r²SCAN+rVV10": [-0.13, 0.92, 4.3, 6.0, 7.1], "optB88-vdW": [-0.18, 0.84, 5.2, 6.7, 7.7], "RPBE": [-0.35, 0.86, 5.0, 6.5, 7.6], "bonds_at_the_saddle": "C–C 2.18 Å", "log10_prefactor": 14.1}, {"step": "CHCHCHCHCHO* → CHCHCHCHCO* + H*", "rev-vdW-DF2": [-0.53, 0.44, 9.1, 9.7, 10.2], "r²SCAN+rVV10": [0.4, 9.6, 10.1, 10.5], "optB88-vdW": [-0.39, 0.57, 7.8, 8.6, 9.2], "RPBE": [-0.37, 0.6, 7.5, 8.4, 9.0], "bonds_at_the_saddle": "C–H 1.45 Å", "log10_prefactor": 13.6}, {"step": "CHCHCHCHCO* → CCHCHCHCO* + H*", "rev-vdW-DF2": [-0.04, 0.58, 8.1, 9.1, 9.7], "r²SCAN+rVV10": [-0.19, 0.48, 9.2, 9.9, 10.5], "optB88-vdW": [0.05, 0.68, 7.1, 8.2, 9.0], "RPBE": [0.02, 0.66, 7.3, 8.3, 9.1], "bonds_at_the_saddle": "C–H 1.49 Å", "log10_prefactor": 14.1}, {"step": "CCHCHCHCO* → CHCHCHC* + CO*", "rev-vdW-DF2": [-0.48, 0.55, 8.4, 9.4, 10.1], "r²SCAN+rVV10": [-0.53, 0.68, 7.1, 8.3, 9.2], "optB88-vdW": [-0.52, 0.42, 9.8, 10.6, 11.1], "RPBE": [-0.6, 0.33, 10.8, 11.4, 11.8], "bonds_at_the_saddle": "C–C 2.06 Å", "log10_prefactor": 14.3}, {"step": "Pt(CH3)3* → Pt(CH3)2* + CH3*", "rev-vdW-DF2": [-0.18, 0.66, 6.1, 7.2, 8.0], "r²SCAN+rVV10": [-0.26, 0.62, 6.6, 7.6, 8.3], "optB88-vdW": [-0.16, 0.71, 5.6, 6.8, 7.7], "RPBE": [-0.17, 0.88, 3.8, 5.3, 6.4], "bonds_at_the_saddle": "Pt–C 2.17 Å", "log10_prefactor": 13.0}, {"step": "Pt(CH3)2* → Pt(CH3)* + CH3*", "note": "Its lowest proposed path had no saddle. Any further barrier is the height of a pose on that path over the lowest one.", "rev-vdW-DF2": [-0.04, 0.41, 8.5, 9.1, 9.6], "r²SCAN+rVV10": [-0.14, 0.34, 9.2, 9.8, 10.2], "optB88-vdW": [-0.01, 0.45, 8.0, 8.8, 9.3], "RPBE": [0.06, 0.61, 6.4, 7.4, 8.2], "log10_prefactor": 12.8}, {"step": "Pt(CH3)* → Pt* + CH3*", "note": "Its lowest proposed path had no saddle. Any further barrier is the height of a pose on that path over the lowest one.", "rev-vdW-DF2": [0.22, 5.6, 6.7, 7.5], "r²SCAN+rVV10": [0.2, 5.6, 6.8, 7.6], "optB88-vdW": [0.18, 5.6, 6.8, 7.5], "RPBE": [0.38, 0.86, 3.3, 4.8, 5.9], "log10_prefactor": 12.4}, {"step": "CO* + O* → CO2*", "rev-vdW-DF2": [-0.09, 1.02, 2.1, 4.0, 5.4], "r²SCAN+rVV10": [0.17, 1.14, 0.8, 3.0, 4.5], "optB88-vdW": [-0.21, 0.98, 2.5, 4.4, 5.7], "RPBE": [-0.72, 0.95, 2.9, 4.7, 6.0], "bonds_at_the_saddle": "O–C 1.96 Å", "log10_prefactor": 13.0}, {"step": "CO2* → CO2(g)", "rev-vdW-DF2": [0.17, 0.17, 12.3, 12.5, 12.6], "r²SCAN+rVV10": [0.26, 0.26, 11.4, 11.7, 11.9], "optB88-vdW": [0.23, 0.23, 11.7, 12.0, 12.2], "RPBE": [-0.1, 0.0, 13.0, 13.1, 13.1], "log10_prefactor": 14.0}, {"step": "CH3* → CH2* + H*", "times": "3", "rev-vdW-DF2": [0.09, 0.7, 5.6, 6.7, 7.5], "r²SCAN+rVV10": [-0.02, 0.63, 6.4, 7.3, 8.0], "optB88-vdW": [0.22, 0.83, 4.2, 5.6, 6.5], "RPBE": [0.28, 0.88, 3.7, 5.2, 6.2], "bonds_at_the_saddle": "C–H 1.54 Å", "log10_prefactor": 12.9}, {"step": "CH2* → CH* + H*", "times": "3", "rev-vdW-DF2": [-0.62, 0.18, 12.1, 12.3, 12.4], "r²SCAN+rVV10": [-0.77, 0.08, 13.0, 13.1, 13.1], "optB88-vdW": [-0.5, 0.28, 11.0, 11.3, 11.6], "RPBE": [-0.52, 0.27, 11.2, 11.5, 11.7], "bonds_at_the_saddle": "C–H 1.35 Å", "log10_prefactor": 13.9}, {"step": "CH* → C* + H*", "times": "3/4", "rev-vdW-DF2": [0.46, 1.2, 1.6, 3.6, 5.1], "r²SCAN+rVV10": [0.29, 1.1, 2.6, 4.5, 5.8], "optB88-vdW": [0.55, 1.3, 0.5, 2.8, 4.4], "RPBE": [0.61, 1.36, -0.1, 2.2, 3.9], "bonds_at_the_saddle": "C–H 1.54 Å", "log10_prefactor": 14.2}, {"step": "2 CH* → C2H2*", "times": "3/4", "note": "Its lowest proposed path had no saddle. Any further barrier is the height of a pose on that path over the lowest one.", "rev-vdW-DF2": [0.65, 1.58, -3.9, -0.9, 1.2], "r²SCAN+rVV10": [0.79, 1.68, -5.0, -1.8, 0.4], "optB88-vdW": [0.61, 1.58, -3.9, -0.9, 1.2], "RPBE": [0.66, 1.61, -4.2, -1.2, 0.9], "log10_prefactor": 13.0}, {"step": "C2H2* + C* → CHCHC*", "times": "3/4", "rev-vdW-DF2": [0.11, 1.41, -1.6, 1.0, 2.8], "r²SCAN+rVV10": [0.22, 1.59, -3.5, -0.6, 1.5], "optB88-vdW": [0.08, 1.36, -1.1, 1.4, 3.2], "RPBE": [0.05, 1.35, -0.9, 1.5, 3.3], "bonds_at_the_saddle": "C–C 2.11 Å", "log10_prefactor": 13.4}, {"step": "CHCHC* + CH* → CHCHCHC*", "times": "3/4", "rev-vdW-DF2": [0.14, 1.3, -0.8, 1.6, 3.3], "r²SCAN+rVV10": [0.37, 1.46, -2.4, 0.3, 2.2], "optB88-vdW": [-0.01, 1.34, -1.1, 1.3, 3.1], "RPBE": [-0.04, 1.37, -1.4, 1.1, 2.9], "bonds_at_the_saddle": "C–C 2.03 Å", "log10_prefactor": 13.1}, {"step": "CHCHCHC* → CCHCHC* + H*", "times": "7/4", "rev-vdW-DF2": [-0.17, 0.46, 9.1, 9.7, 10.2], "r²SCAN+rVV10": [-0.39, 0.29, 10.9, 11.2, 11.5], "optB88-vdW": [0.06, 0.71, 6.5, 7.6, 8.4], "RPBE": [0.11, 0.77, 5.8, 7.1, 7.9], "bonds_at_the_saddle": "C–H 1.51 Å", "log10_prefactor": 13.8}, {"step": "H* + O* → OH*", "times": "21/4", "rev-vdW-DF2": [0.03, 1.01, 2.4, 4.3, 5.7], "r²SCAN+rVV10": [0.15, 1.2, 0.3, 2.6, 4.2], "optB88-vdW": [-0.04, 0.97, 2.8, 4.7, 6.0], "RPBE": [-0.11, 0.94, 3.2, 5.0, 6.2], "bonds_at_the_saddle": "O–H 1.64 Å", "log10_prefactor": 13.2}, {"step": "OH* + H* → H2O*", "times": "21/4", "rev-vdW-DF2": [-0.59, 0.3, 9.9, 10.5, 10.9], "r²SCAN+rVV10": [-0.45, 0.45, 8.3, 9.2, 9.8], "optB88-vdW": [-0.66, 0.25, 10.4, 10.9, 11.3], "RPBE": [-0.82, 0.18, 11.2, 11.5, 11.8], "bonds_at_the_saddle": "O–H 1.67 Å", "log10_prefactor": 13.1}, {"step": "H2O* → H2O(g)", "times": "21/4", "rev-vdW-DF2": [0.4, 0.4, 11.0, 11.5, 11.9], "r²SCAN+rVV10": [0.54, 0.54, 9.5, 10.3, 10.8], "optB88-vdW": [0.41, 0.41, 10.9, 11.5, 11.8], "RPBE": [-0.01, 0.0, 13.0, 13.1, 13.1], "log10_prefactor": 15.1}, {"step": "Pt* → Pt(s)", "reaction_energy_eV": {"rev-vdW-DF2": -1.16, "r²SCAN+rVV10": -1.13, "optB88-vdW": -1.11, "RPBE": -1.03}}]}, {"dose": "H2O2", "sum": "7/4 CCHCHC* + 23 H2O2(g) → 7 CO2(g) + 99/4 H2O(g) + 29/4 O*", "steps": [{"step": "H2O2(g) → H2O2*", "times": "23", "rev-vdW-DF2": [-0.5, 0.0, 5.1, 5.1, 5.1], "r²SCAN+rVV10": [-0.66, 0.0, 5.1, 5.1, 5.1], "optB88-vdW": [-0.52, 0.0, 5.1, 5.1, 5.1], "RPBE": [0.05, 0.05, 1.7, 2.0, 2.2]}, {"step": "H2O2* → 2 OH*", "times": "23", "rev-vdW-DF2": [-1.65, 0.14, 11.1, 11.4, 11.6], "r²SCAN+rVV10": [-1.94, 0.14, 11.1, 11.3, 11.5], "optB88-vdW": [-1.61, 0.14, 11.1, 11.3, 11.5], "RPBE": [-1.28, 0.31, 9.3, 9.9, 10.3], "bonds_at_the_saddle": "O–O 1.57 Å", "log10_prefactor": 12.6}, {"step": "2 OH* → H2O* + O*", "times": "99/4", "rev-vdW-DF2": [-0.62, 0.0, 13.0, 13.1, 13.1], "r²SCAN+rVV10": [-0.6, 0.0, 13.0, 13.1, 13.1], "optB88-vdW": [-0.62, 0.0, 13.0, 13.1, 13.1], "RPBE": [-0.71, 0.0, 13.0, 13.1, 13.1], "bonds_at_the_saddle": "O–H 1.18 Å, H–O 1.24 Å", "log10_prefactor": 13.1}, {"step": "CCHCHC* + O* → CCHCHCO*", "times": "7/4", "rev-vdW-DF2": [-0.78, 1.65, -3.8, -0.8, 1.4], "r²SCAN+rVV10": [-0.42, 2.03, -7.9, -4.1, -1.5], "optB88-vdW": [-1.03, 1.51, -2.3, 0.4, 2.4], "RPBE": [-1.4, 1.39, -1.1, 1.5, 3.3], "bonds_at_the_saddle": "C–O 1.97 Å", "log10_prefactor": 13.7}, {"step": "CCHCHCO* → CHCHC* + CO*", "times": "7/4", "rev-vdW-DF2": [-0.48, 0.82, 4.9, 6.4, 7.4], "r²SCAN+rVV10": [-0.74, 0.72, 6.0, 7.2, 8.1], "optB88-vdW": [-0.28, 0.94, 3.6, 5.3, 6.4], "RPBE": [-0.19, 1.04, 2.6, 4.4, 5.7], "bonds_at_the_saddle": "C–C 2.10 Å", "log10_prefactor": 13.6}, {"step": "CHCHC* + O* → CCHCHO*", "times": "7/4", "rev-vdW-DF2": [-0.84, 1.17, 0.9, 3.1, 4.6], "r²SCAN+rVV10": [-0.65, 1.36, -1.1, 1.4, 3.1], "optB88-vdW": [-0.93, 1.13, 1.3, 3.4, 4.8], "RPBE": [-1.1, 1.12, 1.4, 3.5, 4.9], "bonds_at_the_saddle": "C–O 2.51 Å", "log10_prefactor": 13.3}, {"step": "CCHCHO* → CCHCO* + H*", "times": "7/4", "rev-vdW-DF2": [-0.35, 0.56, 8.8, 9.7, 10.3], "r²SCAN+rVV10": [-0.41, 0.59, 8.6, 9.4, 10.1], "optB88-vdW": [-0.26, 8.0, 9.0, 9.7], "RPBE": [-0.38, 0.51, 9.4, 10.2, 10.7], "bonds_at_the_saddle": "C–H 1.50 Å", "log10_prefactor": 14.6}, {"step": "CCHCO* + O* → CCHC(O)O*", "times": "7/4", "rev-vdW-DF2": [-0.3, 0.98, 2.6, 4.4, 5.7], "r²SCAN+rVV10": [-0.18, 1.05, 1.8, 3.8, 5.2], "optB88-vdW": [-0.34, 1.01, 2.3, 4.2, 5.5], "RPBE": [-0.54, 1.08, 1.5, 3.5, 4.9], "bonds_at_the_saddle": "C–O 1.88 Å", "log10_prefactor": 13.0}, {"step": "CCHC(O)O* → CO2* + CHC*", "times": "7/4", "rev-vdW-DF2": [0.2, 1.03, 4.0, 5.9, 7.2], "r²SCAN+rVV10": [0.21, 1.1, 3.3, 5.3, 6.7], "optB88-vdW": [0.19, 0.98, 4.6, 6.3, 7.6], "RPBE": [-0.09, 0.94, 5.0, 6.7, 7.9], "bonds_at_the_saddle": "C–C 2.16 Å", "log10_prefactor": 15.0}, {"step": "CHC* → CH* + C*", "times": "7/4", "rev-vdW-DF2": [-0.85, 0.67, 5.3, 6.5, 7.4], "r²SCAN+rVV10": [-1.0, 0.57, 6.3, 7.4, 8.1], "optB88-vdW": [-0.84, 0.76, 4.4, 5.8, 6.7], "RPBE": [-0.84, 0.81, 3.9, 5.3, 6.4], "bonds_at_the_saddle": "C–C 1.52 Å", "log10_prefactor": 12.4}, {"step": "H2O* → H2O(g)", "times": "99/4", "values": "as above"}, {"step": "CH* → C* + H*", "times": "7/4", "values": "as above"}, {"step": "CO2* → CO2(g)", "times": "7", "values": "as above"}, {"step": "CO* + O* → CO2*", "times": "21/4", "values": "as above"}, {"step": "OH* + C* → COH*", "times": "7/2", "rev-vdW-DF2": [-1.29, 0.71, 5.7, 7.0, 7.9], "r²SCAN+rVV10": [-1.1, 0.84, 4.3, 5.8, 6.9], "optB88-vdW": [-1.31, 0.71, 5.7, 7.0, 8.0], "RPBE": [-1.55, 0.61, 6.8, 7.9, 8.7], "bonds_at_the_saddle": "C–O 2.21 Å", "log10_prefactor": 13.3}, {"step": "COH* → CO* + H*", "times": "7/2", "rev-vdW-DF2": [-0.48, 0.95, 4.2, 5.7, 6.8], "r²SCAN+rVV10": [-0.52, 1.0, 3.7, 5.3, 6.4], "optB88-vdW": [-0.47, 0.98, 3.9, 5.5, 6.6], "RPBE": [-0.48, 1.01, 3.6, 5.2, 6.4], "bonds_at_the_saddle": "O–H 1.31 Å", "log10_prefactor": 14.1}, {"step": "H* + O* → OH*", "times": "7", "values": "as above"}]}]}, "competing_reactions": {"fastest_steps_of_each_reactant_and_ligand": {"Pt(CH3)3(Cp)*": [{"step": "Pt(CH3)3(Cp)* + O* → Pt(CH3)3* + cyclo[CH(O)CHCHCHCH]*", "note": "Its top isn't a converged saddle, but is held where a learned potential's was.", "rev-vdW-DF2": [-2.23, 0.58, 8.0, 9.0, 9.8], "r²SCAN+rVV10": [-2.37, 0.65, 7.2, 8.4, 9.2], "optB88-vdW": [-2.21, 0.54, 8.3, 9.3, 10.0], "RPBE": [-1.72, 0.59, 7.9, 8.9, 9.7], "log10_prefactor": 14.1}, {"step": "Pt(CH3)3(Cp)* → Pt(cyclo[CCHCHCHCH])(CH3)3* + H*", "rev-vdW-DF2": [-1.62, 0.56, 8.0, 8.9, 9.5], "r²SCAN+rVV10": [-1.93, 0.63, 7.3, 8.3, 9.0], "optB88-vdW": [-1.46, 0.52, 8.5, 9.3, 9.8], "RPBE": [-0.66, 0.57, 8.0, 8.8, 9.4], "bonds_at_the_saddle": "C–H 1.51 Å", "log10_prefactor": 13.8}, {"step": "Pt(CH3)3(Cp)* → Pt(CH3)3* + (Cp)*", "values": "as above"}, {"step": "Pt(CH3)3(Cp)* → Pt(CH3)3Cp(g)", "rev-vdW-DF2": [1.28, 1.28, 4.8, 7.1, 8.7], "r²SCAN+rVV10": [1.66, 1.66, 0.8, 3.8, 5.8], "optB88-vdW": [1.28, 1.28, 4.8, 7.1, 8.7], "RPBE": [-0.25, 0.0, 13.0, 13.1, 13.1], "log10_prefactor": 18.4}], "H2O2*": [{"step": "H2O2* → 2 OH*", "values": "as above"}, {"step": "H2O2* → H2O2(g)", "rev-vdW-DF2": [0.5, 0.5, 10.6, 11.4, 11.9], "r²SCAN+rVV10": [0.66, 0.66, 8.9, 10.0, 10.7], "optB88-vdW": [0.52, 0.52, 10.4, 11.2, 11.7], "RPBE": [-0.05, 0.0, 13.0, 13.1, 13.1], "log10_prefactor": 15.8}, {"step": "H2O2* → OOH* + H*", "rev-vdW-DF2": [0.15, 0.54, 7.6, 8.3, 8.9], "r²SCAN+rVV10": [0.01, 0.53, 7.7, 8.4, 8.9], "optB88-vdW": [0.22, 0.58, 7.2, 8.0, 8.6], "RPBE": [0.4, 0.76, 5.2, 6.4, 7.2], "bonds_at_the_saddle": "O–H 1.46 Å", "log10_prefactor": 13.1}], "CH3*": [{"step": "CH3* → CH2* + H*", "values": "as above"}, {"step": "CH3* + O* → CH2* + OH*", "rev-vdW-DF2": [0.12, 1.46, -2.0, 0.5, 2.2], "r²SCAN+rVV10": [0.13, 1.6, -3.4, -0.7, 1.2], "optB88-vdW": [0.19, 1.54, -2.8, -0.2, 1.6], "RPBE": [0.17, 1.55, -2.8, -0.2, 1.6], "bonds_at_the_saddle": "C–H 1.36 Å, H–O 1.22 Å", "log10_prefactor": 13.3}, {"step": "CH3* → CH3(g)", "rev-vdW-DF2": [2.28, 2.28, -7.2, -3.2, -0.5], "r²SCAN+rVV10": [2.24, 2.24, -6.8, -2.9, -0.2], "optB88-vdW": [2.25, 2.25, -6.9, -3.0, -0.3], "RPBE": [1.75, 1.75, -1.6, 1.4, 3.5], "log10_prefactor": 16.8}], "(Cp)*": [{"step": "(Cp)* → cyclo[CCHCHCHCH]* + H*", "rev-vdW-DF2": [0.78, 1.35, 0.6, 2.9, 4.5], "r²SCAN+rVV10": [0.66, 1.3, 1.1, 3.3, 4.9], "optB88-vdW": [0.89, 1.45, -0.5, 2.0, 3.7], "RPBE": [0.88, 1.46, -0.6, 1.9, 3.7], "bonds_at_the_saddle": "C–H 1.68 Å", "log10_prefactor": 14.7}, {"step": "(Cp)* → CHCHCHCHCH*", "rev-vdW-DF2": [0.36, 1.44, -1.4, 1.2, 3.0], "r²SCAN+rVV10": [0.25, 1.44, -1.5, 1.1, 3.0], "optB88-vdW": [0.42, 1.52, -2.2, 0.5, 2.4], "RPBE": [0.45, 1.54, -2.5, 0.3, 2.2], "bonds_at_the_saddle": "C–C 2.06 Å", "log10_prefactor": 13.8}, {"step": "(Cp)* + O* → cyclo[CCHCHCHCH]* + OH*", "rev-vdW-DF2": [0.8, 1.66, -3.0, -0.1, 2.0], "r²SCAN+rVV10": [0.8, 1.81, -4.5, -1.4, 0.8], "optB88-vdW": [0.85, 1.7, -3.3, -0.4, 1.7], "RPBE": [0.78, 1.68, -3.1, -0.2, 1.9], "bonds_at_the_saddle": "C–H 1.47 Å, H–O 1.24 Å", "log10_prefactor": 14.6}]}, "the_precursor_alone": {"about": "One dose and purge of the precursor on the clean face at 400 °C, in rev-vdW-DF2's simulation.", "gases_given_off_less_taken_up_per_nm2": {"H2(g)": 9.4, "Pt(CH3)3Cp(g)": -2.0, "CH4(g)": 0.28}, "left_on_each_nm2": {"CCHCHC*": 3.2, "CCHCHCHC*": 0.57, "C*": 0.14}, "one_of_its_routes": "Pt(CH3)3Cp(g) → Pt(s) + CCHCHCHC* + 3/4 CCHCHC* + 19/4 H2(g)", "steps": [{"step": "Pt(CH3)3Cp(g) → Pt(CH3)3(Cp)*", "values": "as above"}, {"step": "Pt(CH3)3(Cp)* → Pt(cyclo[CCHCHCHCH])(CH3)3* + H*", "values": "as above"}, {"step": "Pt(cyclo[CCHCHCHCH])(CH3)3* → Pt(CH3)3* + cyclo[CCHCHCHCH]*", "rev-vdW-DF2": [-0.04, 0.33, 9.7, 10.3, 10.8], "r²SCAN+rVV10": [-0.11, 0.39, 9.1, 9.8, 10.4], "optB88-vdW": [-0.04, 0.21, 11.0, 11.4, 11.7], "RPBE": [-0.24, 0.08, 12.4, 12.5, 12.7], "bonds_at_the_saddle": "Pt–C 2.79 Å", "log10_prefactor": 13.3}, {"step": "cyclo[CCHCHCHCH]* → CHCHCHCHC*", "rev-vdW-DF2": [-0.52, 1.26, 0.5, 2.8, 4.4], "r²SCAN+rVV10": [-0.66, 1.33, -0.3, 2.1, 3.8], "optB88-vdW": [-0.46, 1.23, 0.7, 3.0, 4.5], "RPBE": [-0.45, 1.21, 1.0, 3.2, 4.7], "bonds_at_the_saddle": "C–C 2.04 Å", "log10_prefactor": 13.8}, {"step": "Pt(CH3)3* → Pt(CH3)2* + CH3*", "values": "as above"}, {"step": "CHCHCHCHC* → CCHCHCHC* + H*", "rev-vdW-DF2": [-0.16, 0.6, 8.5, 9.4, 10.1], "r²SCAN+rVV10": [-0.11, 0.57, 8.8, 9.7, 10.3], "optB88-vdW": [-0.2, 0.63, 8.1, 9.1, 9.9], "RPBE": [-0.37, 0.58, 8.7, 9.6, 10.2], "bonds_at_the_saddle": "C–H 1.43 Å", "log10_prefactor": 14.7}, {"step": "Pt(CH3)2* → Pt(CH3)* + CH3*", "values": "as above"}, {"step": "Pt(CH3)* → Pt* + CH3*", "values": "as above"}, {"step": "CH3* → CH2* + H*", "times": "3", "values": "as above"}, {"step": "CH2* → CH* + H*", "times": "3", "values": "as above"}, {"step": "CH* → C* + H*", "times": "9/4", "values": "as above"}, {"step": "CH* + C* → CHC*", "times": "3/4", "rev-vdW-DF2": [0.85, 1.52, -3.2, -0.4, 1.6], "r²SCAN+rVV10": [1.0, 1.57, -3.8, -0.9, 1.2], "optB88-vdW": [0.84, 1.59, -4.0, -1.1, 1.0], "RPBE": [0.84, 1.65, -4.6, -1.5, 0.6], "bonds_at_the_saddle": "C–C 1.52 Å", "log10_prefactor": 13.0}, {"step": "CHC* + H* → C2H2*", "times": "3/4", "rev-vdW-DF2": [-0.66, 5.6, 6.9, 7.7], "r²SCAN+rVV10": [-0.5, 0.74, 4.6, 6.0, 7.0], "optB88-vdW": [-0.78, 0.61, 5.9, 7.1, 8.0], "RPBE": [-0.79, 0.6, 6.1, 7.2, 8.0], "bonds_at_the_saddle": "C–H 1.58 Å", "log10_prefactor": 12.5}, {"step": "C2H2* + C* → CHCHC*", "times": "3/4", "values": "as above"}, {"step": "CHCHC* + C* → CCHCHC*", "times": "3/4", "rev-vdW-DF2": [-0.48, 1.35, -1.1, 1.4, 3.2], "r²SCAN+rVV10": [-0.31, 1.56, -3.3, -0.5, 1.5], "optB88-vdW": [-0.5, 1.33, -0.9, 1.5, 3.3], "RPBE": [-0.54, 1.31, -0.7, 1.7, 3.4], "bonds_at_the_saddle": "C–C 2.19 Å", "log10_prefactor": 13.3}, {"step": "2 H* → H2*, with no saddle by assumption", "times": "19/4", "note": "Many starts of H2* fell apart as they relaxed on the learned potential PET-MAD, so the simulation lets it split and rejoin with no saddle, beside any path that has one. DFT didn't test that.", "reaction_energy_eV": {"rev-vdW-DF2": 0.86, "r²SCAN+rVV10": 1.13, "optB88-vdW": 0.69, "RPBE": 0.65}}, {"step": "H2* → H2(g)", "times": "19/4", "rev-vdW-DF2": [0.06, 0.06, 11.6, 11.6, 11.5], "r²SCAN+rVV10": [0.08, 0.08, 11.4, 11.4, 11.3], "optB88-vdW": [0.07, 0.07, 11.5, 11.5, 11.4], "RPBE": [-0.04, 0.0, 12.7, 12.4, 12.3], "log10_prefactor": 12.1}, {"step": "Pt* → Pt(s)", "values": "as above"}]}, "by_thermodynamics": {"about": "Each reactant's most favourable overall reaction by itself or with the film, whatever its rate, among the calculated solids and this network's gases, by rev-vdW-DF2's free energy at 300 °C.", "Pt(CH3)3Cp": {"reaction": "Pt(CH3)3Cp(g) → Pt(s) + 9/2 C(s) + 7/2 CH4(g)", "electronic energy, and free energy at 200, 300 and 400 °C with each gas at 1 bar, in eV": {"rev-vdW-DF2": [-4.91, -6.23, -6.48, -6.71], "r²SCAN+rVV10": [-5.05, -6.37, -6.62, -6.85], "optB88-vdW": [-4.97, -6.28, -6.53, -6.77], "RPBE": [-4.32, -5.64, -5.89, -6.12]}, "agreement": "The functionals agree on the sign at 300 °C, where they differ by up to 0.73 eV, or 11% of its mean size."}, "H2O2": {"reaction": "3/4 Pt(s) + H2O2(g) → 1/4 Pt3O4(s) + H2O(g)", "electronic energy, and free energy at 200, 300 and 400 °C with each gas at 1 bar, in eV": {"rev-vdW-DF2": [-1.96, -1.85, -1.82, -1.8], "r²SCAN+rVV10": [-2.16, -2.05, -2.03, -2.0], "optB88-vdW": [-2.08, -1.97, -1.94, -1.92], "RPBE": [-1.64, -1.53, -1.51, -1.48]}, "agreement": "The functionals agree on the sign at 300 °C, where they differ by up to 0.52 eV, or 28% of its mean size."}}, "decomposition_in_the_gas": {"method": "Single points in Gaussian bases in our DFT code, on PBE0-D3(BJ) structures, for the single steps that a search with the learned potential OrbMol-v2 found likeliest. Saddles have transition-state theory's rates, and bonds that break without one a ceiling, from rejoining at every collision. The rates are for 10 Pa of the vapour in 100 Pa of N2, and are forward ones alone, so less is lost where the products rejoin. Surfaces, chains and routes of several steps aren't counted, and can be far faster. Against 5 measured rates of silanes' and aluminium alkyls' eliminations at high pressure, the rates were off by a mean factor of 18.1 in ωB97M-V, 19.8 in PBE0-D3(BJ) and 86.0 in r²SCAN-D4. As free-energy barriers, in ωB97M-V, 8 differences between them of over 0.2 eV (0.68 on average) were 29% off, and 100% had the right sign. So ωB97M-V missed our pass mark (tenfold, with differences under 50% off and 85% right in sign). No transition metal's rate was checked, nor the slowing at low pressure. These rates aren't in the simulation.", "Pt(CH3)3Cp": {"fastest_at_400_°C": "Pt(CH3)3Cp → Pt(CH3)2Cp + CH3", "doubts": ["The total lacks Pt(CH3)3Cp → Pt(cyclo[CCHCHCHCH])(CH3)2 + CH4, which has no rate but may be faster."], "log10 of a ceiling on the calculated channels' forward rate per second at 200, 300 and 400 °C": {"ωB97M-V": [-4.9, -0.8, 2.1], "PBE0-D3(BJ)": [-4.5, -0.5, 2.4], "r²SCAN-D4": [-3.4, 0.5, 3.2], "ωB97M(2)": [-6.5, -2.1, 1.0], "CCSD(T)": [-6.0, -1.7, 1.3]}}, "H2O2": {"fastest_at_400_°C": "H2O2 → 2 OH", "doubts": ["The total lacks H2O2 → H2 + O2, which has no rate but may be faster."], "log10 of a ceiling on the calculated channels' forward rate per second at 200, 300 and 400 °C": {"ωB97M-V": [-11.9, -8.1, -5.5], "PBE0-D3(BJ)": [-11.1, -7.5, -4.9], "r²SCAN-D4": [-10.5, -7.0, -4.5], "ωB97M(2)": [-12.1, -8.3, -5.6], "CCSD(T)": [-11.5, -7.8, -5.2]}}}}, "simulated_growth": {"about": "Simulated every 25 °C. Growth is the metal's atoms a nm² in the last cycle, and counts from 0.15. It's unlimited, as in chemical vapour deposition, if it's over 30 or if a dose of the precursor by itself still deposits over a quarter as much after 200 to 1,900 s of it, on the shared steps, which lack any traps or routes that this cycle's add. That deposit may then still be changing, by tenfold or more. What one reactant deposits otherwise is named at about that share, and etching is a net loss of the metal. Such rates assume an endless supply of gas. Self-limited growth needn't be saturated, since the cycle may clear the residues that stop a reactant by itself. A window is where growth is self-limited, the metal's share of the deposit is within 9 at.% of the film's, the precursor doesn't go on depositing with its residues, and no foreign solid is named. One is named only if it's favoured at the end of every dose (in unlimited growth, of the precursor's), among the elements and the incomplete set of compounds, nearly all binary, that were calculated. The face also has to hold over one atom a nm² of each of its foreign elements, even if only in whole ligands, so a solid may be favoured within a window too. Of several, the one that gains most for each of its atoms is named, though another may be more stable. All four functionals put every checked deposition from a halide, a carbonyl or RuO4 too far uphill, by about half of its enthalpy's mean size, so a lack of growth, or etching, may be false even where they agree.", "doubt": "As the precursor lands, a ligand already lets go of much of its hold on the metal, so its binding includes that, and its first barriers aren't those of the whole molecule. Whether a search finds such a form is partly chance, and can make similar precursors' binding differ by over 2 eV. The precursor's carbon has no sink in the model's main runs, so any that stays shuts the face, and limits the growth by assumption. A lack of deposition by the precursor alone, or a window's upper end, is therefore no sign that it's stable. In the other limit, if its carbon can also become graphite with no barrier, which may be too easy, the precursor alone first goes on depositing at 425 °C in rev-vdW-DF2. Only bare C atoms and chains become graphite, so any other fragments can jam the face, and delay that by over 100 K. PtO2 leaves as fast as its vapour pressure in the model allows at 425 to 525 °C in rev-vdW-DF2; 625 to 650 °C in r²SCAN+rVV10; 450 to 600 °C in optB88-vdW. That rate is an upper bound, and the pressure can be several powers of ten off, so any etching, onset or end of growth there is unsure. Up to 400 °C the film is etched as PtO2 in only some functionals (225 to 400 °C in RPBE), so that may be their error. At 225 °C that gas's vapour pressure is about 1e-15 Pa in rev-vdW-DF2, 1e-23 Pa in r²SCAN+rVV10, 1e-16 Pa in optB88-vdW and 1e0 Pa in RPBE. Near or below the simulated amounts of O*, DFT's layers rebuild the face or react, so their saturation is unsure, and a real face may go on reacting.", "rev-vdW-DF2": {"outcomes": {"50 to 75 °C": "no growth of Pt, with solid C favoured", "100 to 125 °C": "self-limited growth, with solid C favoured", "150 to 475 °C": "self-limited growth", "500 to 650 °C": "etching"}, "°C": [100, 150, 200, 250, 300, 350, 400], "Pt in a cycle": [0.16, 1.5, 1.9, 2.5, 2.5, 2.3, 2.2], "Pt from the precursor alone, with no sink for its carbon": [0.0077, 0.011, 0.0077, 0, 0, 0, 0], "Pt from the precursor alone, if its residues can form solids, and its carbon graphite, with no barrier": [0.017, 0.027, 0.0063, 0, 0, 0.014, 0], "still_changing_in_the_last_cycle": "75 °C", "C left in broken ligands by its first dose": [4.6, 3.4, 5.6, 12, 15, 16, 16], "at_75_°C_where_the_cycles_give_no_growth": {"left_on_each_nm2": {"O*": 10, "CHCCHCHO*": 3.6, "PtO2*": 0.43}, "most_limiting_step": "None was confirmed. Making PtO2* → PtO* + O* ten times faster both ways raises the growth a few cycles later from 0.0071 to 0.014, the most of 7 tried that pile up no residue, but that gain fades. Over the last 20 of 200 more cycles the mean growth is 1.6e-05 with that haste, and 3.4e-05 without. No other step was followed so long."}}, "r²SCAN+rVV10": {"outcomes": {"50 to 100 °C": "no growth of Pt, with solid C favoured", "125 to 150 °C": "no growth of Pt, with solid PtO2 favoured", "175 to 200 °C": "self-limited growth, with solid C favoured", "225 to 650 °C": "self-limited growth"}, "°C": [100, 150, 200, 250, 300, 350, 400], "Pt in a cycle": [0, 0.12, 1.1, 2.4, 2.6, 2.4, 2.4], "Pt from the precursor alone, with no sink for its carbon": [0.013, 0, 0, 0, 0, 0, 0], "Pt from the precursor alone, if its residues can form solids, and its carbon graphite, with no barrier": [0.028, 0.099, 0.014, 0, 0.026, 0.011, 0], "still_changing_in_the_last_cycle": "50 °C", "C left in broken ligands by its first dose": [3.9, 4.2, 7.0, 13, 16, 16, 17], "at_150_°C_where_the_cycles_give_no_growth": {"left_on_each_nm2": {"O*": 11, "CCHCHC*": 4.3, "C*": 0.051}, "most_limiting_step": "CCHCHC* + O* → CCHCHCO*, in the dose and purge of H2O2. Its barrier on the bare face is 2.03 eV. Made ten times faster both ways, it raises the growth a few cycles later from 0.12 to 0.41, the most of 46 tried that pile up no residue. Over the last 20 of 200 more cycles the mean growth is 0.42 with that haste, and 0.12 without."}}, "optB88-vdW": {"outcomes": {"50 to 100 °C": "no growth of Pt, with solid C favoured", "125 °C": "self-limited growth, with solid C favoured", "150 to 500 °C": "self-limited growth", "525 to 650 °C": "etching"}, "°C": [100, 150, 200, 250, 300, 350, 400], "Pt in a cycle": [0, 1.6, 2.2, 2.7, 3.1, 2.6, 2.4], "Pt from the precursor alone, with no sink for its carbon": [0.011, 0, 0, 0, 0, 0, 0.0087], "Pt from the precursor alone, if its residues can form solids, and its carbon graphite, with no barrier": [0.01, 0, 0.0058, 0.02, 0, 0, 0.0066], "still_changing_in_the_last_cycle": "75 °C", "earlier_cycles_that_did_grow_where_the_last_doesn't,_if_ten_or_more": {"100 °C": 11}, "C left in broken ligands by its first dose": [7.6, 4.7, 8.1, 14, 17, 16, 16], "at_100_°C_where_the_cycles_give_no_growth": {"left_on_each_nm2": {"O*": 6.0, "CHCCHCHO*": 3.6, "PtO2*": 2.2}, "most_limiting_step": "None was confirmed. Making H2O2* → 2 OH* ten times faster both ways raises the growth a few cycles later from 3.6e-05 to 0.0027, the most of 6 tried that pile up no residue, but that gain fades. Over the last 20 of 200 more cycles the mean growth is 1.1e-05 with that haste, and 1.2e-05 without. No other step was followed so long."}}, "RPBE": {"outcomes": {"50 to 200 °C": "no growth of Pt", "225 to 650 °C": "etching"}, "°C": [100, 150, 200, 250, 300, 350, 400], "Pt in a cycle": [0, -0.016, -0.096, -0.39, -1.2, -3.2, -7.5], "Pt from the precursor alone, with no sink for its carbon": [0, 0, 0, 0, 0, 0, 0], "Pt from the precursor alone, if its residues can form solids, and its carbon graphite, with no barrier": [0, 0, 0, 0, 0, 0, 0], "C left in broken ligands by its first dose": [0, 0, 0, 0, 0, 0, 0], "at_200_°C_where_the_cycles_give_no_growth": {"left_on_each_nm2": {"O*": 3.1}}}, "rev-vdW-DF2, if every adsorbate crowds every other": {"50 to 75 °C": "no growth of Pt, with solid PtO2 favoured", "100 to 125 °C": "no growth of Pt, with solid C favoured", "150 to 200 °C": "no growth of Pt, with solid PtO2 favoured", "225 °C": "no growth of Pt, with solid Pt3O4 favoured", "250 to 475 °C": "self-limited growth", "500 to 650 °C": "etching"}}, "one_simulated_cycle": {"about": "Cycle 3 of rev-vdW-DF2's simulation at 275 °C, on each nm². Only the largest amounts are given.", "doses": [{"dose": "Pt(CH3)3Cp", "gases_given_off_less_taken_up": {"H2(g)": 8.4, "H2O(g)": 2.6, "Pt(CH3)3Cp(g)": -2.6, "CO2(g)": 1.5, "CH4(g)": 0.81, "CpH(g)": 0.36, "CO(g)": 0.27}, "left_after_its_purge": {"CCHCHC*": 3.0, "CCHCHCHC*": 0.71, "CHCHCCH*": 0.11}}, {"dose": "H2O2", "gases_given_off_less_taken_up": {"H2O(g)": 200, "H2O2(g)": -200, "O2(g)": 78, "CO2(g)": 16}, "left_after_its_purge": {"O*": 5.8}}]}, "simulated_window_up_to_400_°C": {"rev-vdW-DF2": "150 to 400 °C", "r²SCAN+rVV10": "225 to 400 °C", "optB88-vdW": "150 to 400 °C", "RPBE": "none", "agreement": "The functionals disagree on whether there is one.", "rev-vdW-DF2, if every adsorbate crowds every other": "250 to 400 °C", "rev-vdW-DF2, if the steps whose tops weren't found have no barrier": "150 to 400 °C", "what the precursor's own deposition leaves of each window if its carbon can also become graphite with no barrier": {"rev-vdW-DF2": "150 to 400 °C", "r²SCAN+rVV10": "225 to 400 °C", "optB88-vdW": "150 to 400 °C"}, "caveat": "Within rev-vdW-DF2's window, a long dose of the precursor by itself favours solid C. It might go on decomposing on that solid, which the model can't show, so a real window may end far lower.", "solids_within_a_cycle": "At 275 °C rev-vdW-DF2 favours solid C after Pt(CH3)3Cp, by 0.96 eV an atom; and PtO2 after H2O2, by 0.31 eV an atom. The model keeps such atoms on top, for another dose to remove, so a real film may be less pure, or that solid.", "self-limited growth, without the window's other conditions": {"rev-vdW-DF2": "100 to 400 °C", "r²SCAN+rVV10": "175 to 400 °C", "optB88-vdW": "125 to 400 °C", "RPBE": "none"}}}